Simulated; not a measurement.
{"material": "amorphous Fe₆₅Zr₁₅B₁₁C₉", "nominal_atomic_percent": {"B": 11.0, "C": 9.0, "Fe": 65.0, "Zr": 15.0}, "how_its_cells_were_made": "The learned potential PET-OMat-S 1.0 cooled 4 melts of about 100 atoms (starting temperature 2800 to 3200 K) at 77 to 87 K/ps, with its pressure corrected to DFT's, to 45% of their starting temperature, and then to 300 K in a few ps. VASP, in r²SCAN at one k-point, with collinear spin from a ferromagnetic start, then relaxed each glass's atoms and volume at 0 K. So fast a quench leaves more disorder than a real glass has, and the composition may really crystallise or unmix.", "cell": "Number 2 of 3. One cell's values scatter about the glass's.", "atoms_in_the_cell": {"B": 10, "C": 9, "Fe": 64, "Zr": 15}, "structure": {"method": "A learned potential's quench, relaxed in r²SCAN by VASP.", "cubic_cell_side_angstrom": 10.654, "positions_angstrom": {"B": [[7.38, 1.09, 6.06], [2.06, 6.02, 0.46], [0.23, 3.48, 6.7], [8.12, 3.53, 9.84], [7.14, 7.73, 9.28], [6.53, 10.2, 0.72], [10.08, 9.8, 3.71], [9.83, 6.67, 3.46], [7.61, 10.06, 5.68], [9.62, 3.67, 0.04]], "C": [[1.86, 0.92, 3.15], [5.15, 9.93, 8.67], [1.93, 7.32, 4.62], [4.99, 6.36, 3.12], [3.94, 9.29, 4.1], [4.02, 2.78, 5.91], [2.11, 0.65, 6.23], [6.45, 3.07, 1.83], [3.41, 6.21, 7.91]], "Fe": [[8.58, 0.42, 7.52], [5.55, 9.2, 5.21], [2.86, 8.07, 0.49], [10.27, 5.61, 1.63], [6.11, 5.03, 2.41], [8.3, 2.06, 2.91], [7.86, 8.51, 0.52], [8.02, 4.16, 1.26], [1.72, 0.38, 8.2], [9.97, 9.74, 0.37], [7.64, 8.49, 6.94], [1.91, 4.33, 1.81], [0.65, 4.83, 9.99], [9.71, 2.97, 8.57], [10.56, 0.77, 2.38], [5.48, 0.7, 9.96], [7.29, 4.15, 8.11], [3.91, 5.82, 1.57], [3.31, 1.72, 10.04], [2.08, 2.66, 6.01], [10.6, 6.89, 7.72], [6.09, 10.49, 7.05], [6.65, 0.56, 4.18], [9.91, 8.31, 2.22], [4.24, 3.14, 1.98], [8.15, 10.26, 2.31], [2.03, 6.82, 9.05], [2.9, 4.11, 10.24], [3.7, 7.36, 4.0], [9.02, 6.81, 5.52], [8.21, 8.74, 4.18], [9.41, 4.91, 6.93], [10.34, 2.66, 4.62], [6.97, 1.92, 8.33], [0.68, 2.27, 10.55], [9.16, 8.58, 8.95], [6.29, 6.46, 0.35], [6.9, 4.53, 5.89], [8.01, 6.8, 2.3], [7.48, 6.36, 7.6], [0.05, 1.43, 6.78], [1.59, 10.46, 0.11], [9.04, 0.62, 4.7], [0.92, 8.9, 8.89], [0.41, 7.49, 0.13], [3.35, 9.63, 9.29], [0.9, 0.46, 4.73], [7.15, 9.87, 9.16], [5.9, 2.45, 6.04], [6.28, 2.99, 3.77], [1.79, 2.8, 3.58], [0.27, 8.06, 4.44], [4.02, 10.47, 0.98], [1.62, 6.71, 2.54], [10.27, 0.43, 9.08], [5.42, 8.66, 10.39], [8.53, 2.75, 6.2], [10.36, 3.2, 2.03], [2.95, 6.41, 6.08], [5.92, 1.17, 1.87], [1.53, 5.0, 7.59], [1.61, 2.78, 8.41], [4.16, 6.22, 9.88], [2.39, 1.64, 1.52]], "Zr": [[4.45, 4.34, 7.54], [6.28, 6.74, 4.94], [4.02, 1.17, 7.54], [8.63, 4.61, 3.89], [0.82, 5.26, 4.85], [3.87, 0.93, 4.29], [10.1, 9.38, 6.39], [2.63, 9.1, 6.1], [8.36, 1.35, 0.16], [8.8, 5.93, 9.88], [3.95, 4.46, 4.38], [5.57, 8.66, 2.49], [5.7, 3.56, 10.41], [5.06, 7.83, 7.77], [2.03, 9.39, 2.81]]}}, "density": {"method": "The volume that VASP's r²SCAN gave after the learned potential's quench.", "known_error": "Against 31 measured amorphous metals it was 3% high on average, and its root-mean-square error in a change was 9%.", "g_per_cm3": 7.08}}